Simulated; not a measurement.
{"material": "amorphous Ge₁₃As₈Te₇₂Se₇", "family": "infrared chalcogenide glasses", "design": {"base": "Te", "second": "Ge", "second_percent": 13, "third": "Se", "third_percent": 7, "fourth": "As", "fourth_percent": 8}, "nominal_atomic_percent": {"As": 8.0, "Ge": 13.0, "Se": 7.0, "Te": 72.0}, "method": "One cell of this glass, which learned potentials quenched from the melt and DFT then relaxed. One cell's values scatter about the glass's. The melts were cooled under a load, which was chosen to bring six trial glasses near their measured densities. So fast a quench leaves more disorder than a real glass has, and the composition may really crystallise or unmix. VASP then calculated the cells in r²SCAN+rVV10 at one k-point, without spin. A cell counts as relaxed if no force is over 0.15 eV/Å. A learned potential proposes how the ions follow a strain or a field, and directions in which it slides are pinned. That can leave one cell's modulus a fifth too high. The moduli are Voigt's averages, an upper bound. Neighbours are counted within 0.4 Å of the sum of their covalent radii but not across four-membered rings, and their means are over the atoms. The mean bond length averages each kind of bond's median. The formation energy is from the elements' crystals and molecules, whose runs had their own cutoff and k-meshes, with no correction. The electrons' responses are plain r²SCAN's. The spectrum is of independent electrons on a finer mesh, with the empty bands raised by HSE06's shift. Tauc's line is fitted where α is 100,000 to 400,000 per cm. The index is at 1550 nm, from that spectrum alone. The index leaves out the defects' absorption, below the Tauc gap or under 0.25 eV in r²SCAN. A nearly gapless cell's index can be a fifth from the others'.", "check_against_measurements": {"summary": "Against measurements on chalcogenide films and glasses, this method's mean error, and its root-mean-square error in a change, were: density 3% low and 4% (32 cases, and 1 with no value); Young's modulus 14% low and 20% (32 cases); index 7% high and 11% (18 cases); dielectric constant κ 4% high and 24% (8 cases, and 2 with no value); Tauc gap 22% low and 29% (27 cases). Over amorphous materials of all sorts, they were 1% high and 2% for 50 bond lengths, and 1% high and 13% for 53 coordination numbers. Between like materials the Tauc gap did no better than predicting no change. There were too few cases to judge dielectric constant κ. No formation energy or thermal conductivity was compared.", "properties": {"density": {"bar": "met", "least_change_taken_as_resolved": "10%"}, "Young's modulus": {"bar": "missed, with an error in a change of 20%, against a bar of 13% and 44% for predicting no change", "least_change_taken_as_resolved": "22%"}, "refractive index": {"bar": "missed, with an error in a change of 11%, against a bar of 3.5% and 22% for predicting no change", "least_change_taken_as_resolved": "13%"}, "mean bond length": {"bar": "missed, with an error in a change of 2.7% among films, against a bar of 2% and 22% for predicting no change", "least_change_taken_as_resolved": "4%"}, "mean coordination number": {"bar": "missed, with an error in a change of 13% (15% among films), against a bar of 10% and 69% for predicting no change", "least_change_taken_as_resolved": "17%"}}, "failed": {"Tauc gap, between like materials": "an error in a change of 29%, against a bar of 9% and 24% for predicting no change"}}, "atoms_in_the_cell": {"As": 8, "Ge": 13, "Se": 7, "Te": 72}, "density_g_per_cm3": 5.421, "youngs_modulus_gpa": 19.184, "mean_coordination": 2.4, "mean_bond_length_angstrom": 2.68, "formation_energy_ev_per_atom": 0.079, "refractive_index": 4.164, "tauc_gap_ev": 0.608, "bulk_modulus_gpa": 15.809, "shear_modulus_gpa": 7.391, "hse06_gap_between_levels_at_gamma_ev": 0.374, "failures": ["It gave no response to a field. Its gap in r²SCAN is under 0.25 eV, which is too narrow for a finite field."], "structure_from_the_learned_potential": {"cubic_cell_side_angstrom": 15.072, "positions_angstrom": {"As": [[2.866, 8.577, 10.937], [5.227, 8.934, 13.237], [0.51, 11.676, 3.251], [14.395, 13.201, 10.69], [14.302, 5.552, 1.123], [5.997, 8.379, 4.928], [12.081, 12.944, 2.748], [2.204, 12.334, 4.906]], "Ge": [[5.704, 5.903, 2.109], [8.423, 0.755, 10.805], [9.249, 14.053, 4.79], [3.711, 10.621, 3.658], [10.907, 9.385, 12.717], [2.693, 0.951, 12.719], [7.617, 1.395, 6.982], [0.065, 13.562, 14.632], [2.377, 4.508, 3.271], [14.624, 0.587, 10.575], [11.288, 2.041, 11.134], [13.82, 6.565, 12.414], [6.679, 10.059, 1.323]], "Se": [[12.24, 10.81, 3.971], [10.456, 0.426, 9.596], [7.934, 14.088, 6.784], [5.997, 2.173, 5.33], [0.944, 12.754, 12.367], [11.812, 11.382, 11.605], [1.846, 1.138, 10.51]], "Te": [[14.934, 9.463, 9.773], [7.765, 6.812, 13.322], [14.826, 6.699, 9.985], [0.35, 2.779, 2.781], [2.894, 14.649, 3.929], [11.594, 3.941, 0.126], [3.413, 3.92, 0.846], [3.022, 6.585, 12.624], [13.341, 1.55, 12.723], [5.014, 1.679, 1.377], [12.979, 7.841, 0.842], [9.759, 2.818, 6.593], [8.855, 10.244, 7.06], [1.834, 8.712, 4.398], [2.349, 11.326, 1.341], [12.13, 6.774, 7.468], [4.525, 2.811, 12.404], [3.533, 6.877, 7.618], [13.755, 11.253, 5.981], [6.482, 5.646, 11.151], [6.542, 12.203, 2.826], [12.563, 14.03, 13.852], [9.025, 8.902, 1.471], [11.89, 12.658, 7.472], [8.025, 13.68, 12.161], [12.208, 10.001, 9.511], [8.402, 11.349, 9.578], [14.127, 8.858, 13.553], [12.019, 5.948, 3.473], [4.1, 3.103, 6.722], [2.773, 4.389, 10.92], [3.084, 11.685, 9.63], [9.173, 11.656, 3.673], [9.742, 5.054, 1.867], [8.862, 8.979, 10.937], [0.022, 4.758, 13.798], [6.324, 0.115, 13.923], [10.921, 7.81, 5.229], [13.605, 1.612, 8.472], [4.02, 13.788, 13.025], [7.843, 7.031, 3.503], [4.444, 14.215, 6.866], [1.528, 6.714, 1.906], [11.336, 5.93, 11.977], [8.232, 0.716, 3.116], [2.704, 9.848, 13.254], [0.871, 4.889, 6.498], [4.742, 8.29, 1.309], [4.854, 13.882, 9.571], [0.925, 1.11, 14.609], [14.387, 2.899, 5.349], [2.981, 9.485, 6.878], [12.221, 1.775, 1.758], [12.444, 11.509, 0.464], [8.714, 4.622, 9.859], [0.786, 12.865, 8.463], [3.582, 13.988, 1.31], [10.004, 0.199, 1.055], [6.5, 11.112, 14.034], [12.402, 4.069, 9.93], [9.763, 11.102, 14.62], [2.323, 0.873, 6.995], [14.531, 7.236, 6.099], [4.669, 6.086, 5.058], [6.962, 8.24, 7.382], [6.408, 1.638, 9.322], [7.109, 4.746, 0.079], [14.517, 14.034, 2.795], [5.35, 9.454, 10.593], [11.659, 14.728, 5.508], [9.148, 2.604, 12.537], [8.4, 5.204, 7.112]]}}, "structure_relaxed_by_dft": {"cubic_cell_side_angstrom": 15.119, "positions_angstrom": {"As": [[2.869, 8.347, 10.952], [5.166, 9.245, 13.185], [0.198, 11.616, 2.888], [14.226, 13.412, 10.707], [14.077, 5.552, 1.346], [6.044, 8.341, 4.877], [11.995, 12.721, 2.91], [2.009, 12.218, 4.582]], "Ge": [[5.812, 5.843, 2.013], [8.479, 0.775, 10.784], [9.221, 14.037, 4.784], [3.509, 10.791, 3.179], [10.769, 9.551, 12.752], [2.71, 0.948, 12.719], [7.602, 1.269, 7.006], [0.109, 13.681, 14.625], [2.35, 4.723, 3.339], [14.566, 0.751, 10.641], [11.27, 2.171, 11.327], [13.839, 6.552, 12.691], [6.618, 9.921, 1.42]], "Se": [[13.167, 10.894, 4.01], [10.608, 0.521, 9.734], [7.873, 13.994, 6.757], [6.029, 2.092, 5.337], [0.83, 12.889, 12.29], [11.694, 11.497, 11.574], [1.797, 1.159, 10.519]], "Te": [[14.926, 9.495, 10.292], [7.618, 6.776, 13.211], [14.838, 6.722, 10.262], [0.478, 2.855, 2.837], [2.392, 14.625, 3.513], [11.64, 3.88, 0.129], [3.549, 4.005, 1.008], [3.455, 6.417, 12.563], [13.396, 1.703, 12.865], [5.19, 1.838, 1.549], [12.817, 7.854, 0.899], [9.781, 2.615, 6.586], [9.147, 10.14, 7.162], [2.019, 8.747, 4.111], [2.484, 11.592, 0.872], [12.309, 7.124, 7.252], [4.51, 2.808, 12.426], [3.625, 6.894, 7.431], [14.302, 11.936, 6.577], [6.461, 5.687, 10.959], [6.192, 11.423, 3.532], [12.619, 14.213, 13.965], [9.029, 8.92, 1.333], [11.832, 12.695, 7.515], [8.057, 13.686, 12.093], [12.252, 9.982, 9.62], [8.27, 11.469, 9.45], [14.125, 8.882, 13.808], [11.69, 5.065, 3.982], [4.087, 2.937, 6.733], [2.502, 4.242, 11.062], [3.151, 11.505, 9.678], [9.39, 11.705, 3.652], [9.711, 4.845, 1.933], [8.602, 9.267, 11.124], [0.118, 4.894, 14.161], [6.412, 0.065, 13.801], [11.292, 7.698, 4.774], [13.577, 1.939, 8.55], [4.084, 13.846, 12.912], [7.923, 7.072, 3.449], [4.316, 14.053, 6.769], [1.419, 6.77, 1.852], [11.355, 5.838, 12.566], [8.265, 0.641, 3.061], [2.598, 9.829, 13.182], [1.057, 4.967, 6.496], [4.787, 8.097, 1.016], [4.74, 13.831, 9.504], [1.06, 1.144, 14.699], [14.598, 2.945, 5.452], [3.086, 9.509, 6.791], [12.353, 1.872, 2.068], [12.294, 11.589, 0.469], [9.022, 5.325, 9.69], [0.727, 13.297, 8.599], [3.928, 14.104, 1.258], [10.322, 0.123, 1.272], [6.331, 11.342, 14.351], [12.463, 4.147, 10.088], [9.643, 11.275, 14.68], [2.279, 0.776, 6.777], [14.93, 7.545, 6.629], [4.84, 5.933, 4.948], [7.177, 8.155, 7.271], [6.44, 1.662, 9.324], [7.226, 4.688, 15.063], [14.493, 14.111, 2.639], [5.245, 9.631, 10.444], [11.607, 14.781, 5.61], [9.059, 2.514, 12.651], [8.51, 5.071, 6.995]]}}, "run_times": ["melt and quench on a learned NEP in LAMMPS, and an anneal on PET-MAD-S 1.6, 6 runs (100 atoms): 701 to 1,382 s each on 4 vCPUs (AMD EPYC, Intel Xeon).", "r²SCAN+rVV10 relaxation in VASP, 6 runs (100 atoms): 1,334 to 3,497 s each on 16 vCPUs (AMD EPYC).", "a step, with no result, 4 runs: 81 to 17,141 s each on 16 vCPUs (AMD EPYC, Intel Xeon).", "r²SCAN+rVV10 elastic constants in VASP, 6 runs (100 atoms): 1,772 to 2,369 s each on 16 vCPUs (AMD EPYC).", "HSE06 levels in VASP, 4 runs (100 atoms): 154 to 262 s each on 16 vCPUs (AMD EPYC, Intel Xeon).", "r²SCAN optical spectrum in VASP, 4 runs (100 atoms): 408 to 1,142 s each on 16 vCPUs (AMD EPYC, Intel Xeon)."]}